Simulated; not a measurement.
{"formula": "Ba2SrWO6", "space_group": "C2/m", "property": "point defect", "of": {"defect": "Dy on Sr's site"}, "method": {"name": "r²SCAN supercell at one k-point, searched from several starting structures in PBEsol, corrected for its size, and set against HSE06's band edges, with the 4f electrons of Dy held in the core, as many as Dy³⁺ has", "program": "VASP 6.6.1, with our DFT code for the band edges and the permittivity, and pydefect 0.10.1 for the correction", "known_error": "This sort of defect wasn't checked systematically, but donors' levels deeper than 0.1 eV were 0.4 eV from measured ones on average, and anion vacancies' 0.6 eV; any level at which the 4f shell of Dy gains or loses an electron is missing, and so is any charge that needs one; formation energies were 0.5 eV off for Schottky and Frenkel pairs, nearly all in halides, and a like calculation of neutral oxygen vacancies was 0.8 eV off."}, "notes": ["Charges from +1 to −1 were calculated, in a supercell of 60 atoms whose images lie 10.4 Å apart. There, at one mean-value k-point, away from Γ, VASP relaxed ten defect structures with PBEsol, and then, with r²SCAN, the best at each charge that the defect held. A relaxation stops, often at its first step in the second functional, once it is predicted to gain under 4 meV more in the first or 8 meV in the second, and that gain is counted. One that runs out of steps may have up to 50 meV left. The size correction (after Kumagai and Oba) uses a static permittivity of 19 to 31 by axis.", "Only the nearest neighbours are listed, so longer bonds may be left out. In such a compound of W, HSE06's gap may be too wide as well as too narrow, and the levels' depths err with it. The edges' error also passes into the formation energies of charged states, and of those with a shallow or localised carrier.", "The remaining notes are on the crystal's structure and ground state.", "In a wide-gap oxide of Ti, V, Nb, Ta, Mo or W, the gap in r²SCAN is typically 0 to 15% below the measured edge of absorption, by our tests."], "caution": "Some of these results are doubtful; see the notes after them.", "values": {"host_band_gap_eV": 4.3, "stable_charges": [1], "further_charges_may_be_stable": true, "transition_levels": [], "formation_energy_with_fermi_level_at_valence_band_top_eV": {"+1": -4.02}, "formation_energy_with_fermi_level_in_mid_gap_eV": -1.87, "growth_for_these_energies": {"favours_the_defect": "most", "chemical_potentials_from_elements_at_0_K_eV": {"Dy": -3.77, "Sr": -2.34}, "in_equilibrium_with": ["elemental W", "solid Ba₃WO₆ (structure by analogy)", "solid Dy₂O₃ from the Materials Project", "solid Ba₂WO₅ from the Materials Project"]}}, "structure": {"cell": {"a": 10.444, "b": 6.036, "c": 6.138, "beta": 125.03}, "sites": [["Ba", "4i", 0.2477, 0, 0.7409], ["Sr", "2a", 0, 0, 0], ["W", "2d", 0, 0.5, 0.5], ["O", "4i", 0.2815, 0, 0.2089], ["O", "8j", 0.0404, 0.2749, 0.3233]], "relaxed_in": "r²SCAN", "starting_structure": "a calculated one from the Materials Project"}, "ground_state": {"method": "r²SCAN", "program": "our DFT code", "energy_above_hull_meV_per_atom": 0, "magnetic_order": "none"}, "notes_on_the_results": {"notes": ["Aligned by the mean electrostatic potential, HSE06's valence-band top lies 0.72 eV below r²SCAN's, and its conduction-band bottom 0.35 eV above r²SCAN's, whose gap is 3.23 eV with the supercell's settings. These values leave out spin–orbit coupling, which narrows the ground state's gap by 0.02 eV. Unless it is said below, a deep level stays put while those edges move, so its depth changes by that edge's shift.", "It isn't known whether the defect can turn negative.", "At a charge of +1, it has 6 O at 2.28 Å, where Sr had 6 O at 2.43 Å. At a charge of 0 the defect has the localised electron. 72% of its orbital is on one W. The W's 6 bonds to O, of 1.91 to 2.02 Å, lengthen by between 0.00 and 0.08 Å.", "The following capture's numbers are only for information, and aren't settled, since the energy of one of its two charges isn't. At a charge of 0 the defect can capture a hole from the valence-band top, which frees 3.97 eV. The atoms then move, by 2.9 amu^½ Å in mass-weighted distance, and give 0.88 eV to phonons, so the emission peaks at 3.09 eV. Of that relaxation, 0.38 eV is the correction for the cell's size, mostly for the ions' polarisation beyond it. The motion and its forces are only those within the cell. By the forces that set off that motion, the phonons' mean energy is 78 meV, and so the Huang–Rhys factor is 11. That makes the band 0.62 eV wide at half its height in the cold, and 0.65 eV at 300 K. The two states' parabolas cross 2.7 eV up, which is the classical barrier to capture without light. Any error in HSE06's gap passes into these energies.", "The 4f electrons of Dy are held in the core, so any band edge, level or trapping that they would bring is left out. At a charge of −1 the extra electrons spread widely from each of the search's usual starting structures that settled in PBEsol, whose conduction band lies too low. So four distorted starting structures were relaxed again at a k-point where that band lies 0.05 eV higher. None gave a settled structure with those electrons localised in the gap. A DX centre isn't ruled out.", "An electron traps itself beside it by 0.33 eV, and in the perfect crystal by 0.21 eV, so the defect hardly binds it, and the energy and levels at a charge of 0 aren't counted.", "These numbers aren't settled, and are only for information. With the Fermi level at the valence-band top, the formation energy came out at −0.05 eV at a charge of 0. A localised carrier's energy is from an orbital of the distorted cell without it, and moves with its band edge from r²SCAN to HSE06. Counted from the valence-band top, the runs put the level (+1/0) at 3.97 eV.", "O₂ is taken as no richer than at 1000 K and 1 bar, and all else is at 0 K. With the Fermi level less than 4.02 eV above the valence-band top its energy is below zero, so it would form until it had pushed the Fermi level back."]}, "run_times": {"this_property": ["Our DFT code, r²SCAN single point (10 atoms, 4×4×4 k-mesh): 9 s on 4 vCPUs (AMD EPYC).", "Our DFT code, HSE06 single point with band energies (10 atoms, 3×3×3 k-mesh, bands at 5 k-points): 32 s on 16 vCPUs (AMD EPYC).", "Our DFT code, r²SCAN single point with band energies (10 atoms, 5×5×5 k-mesh, bands at 4 k-points): 13 s on 4 vCPUs (AMD EPYC).", "Our DFT code, r²SCAN DFPT Γ-point phonons, permittivity and Born charges with their ground state (10 atoms, 4×4×4 k-mesh, further k-points of its own for the field's response): 24 s on 16 vCPUs (AMD EPYC).", "pydefect, finite-size charge corrections, 16 runs: 2 to 3 s each on 4 vCPUs (Intel Xeon), summing to 33 s.", "Its runs, timed or not, include those on the perfect crystal, and any on an element, but not those behind its hull of competing phases."]}}